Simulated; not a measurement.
{"formula": "Zn7P10", "space_group": "Fdd2", "property": "point defect", "of": {"defect": "As on P's site", "site": ["P", "16b", 0.0798, 0.2482, 0.2149]}, "method": {"name": "r²SCAN supercell at one k-point, searched from several starting structures in PBEsol, corrected for its size, and set against HSE06's band edges", "program": "VASP 6.6.1, with our DFT code for the band edges and the permittivity, and pydefect 0.10.1 for the correction"}, "notes": ["An electron that might trap itself beside it wasn't sought. Only the nearest neighbours are listed, so longer bonds may be left out.", "The remaining notes are on the crystal's structure and ground state.", "The gap in r²SCAN is typically 20 to 30% too narrow, by our tests."], "caution": "Some of these results are doubtful; see the notes after them.", "structure": {"cell": {"a": 21.507, "b": 26.074, "c": 4.36}, "sites": [["Zn", "8a", 0, 0, 0], ["Zn", "16b", 0.0002, 0.2019, 0.4709], ["Zn", "16b", 0.1117, 0.2896, 0.6666], ["Zn", "16b", 0.1204, 0.4226, 0.2698], ["P", "16b", 0.036, 0.1376, 0.821], ["P", "16b", 0.0416, 0.0611, 0.6375], ["P", "16b", 0.0439, 0.4402, 0.8615], ["P", "16b", 0.0497, 0.3696, 0.5967], ["P", "16b", 0.0798, 0.2482, 0.2149]], "relaxed_in": "r²SCAN", "starting_structure": "a calculated one from the Materials Cloud three-dimensional crystals database, as copied in the data set Massive Atomic Diversity"}, "values": {"host_band_gap_eV": 2.12, "stable_charges": [0], "transition_levels": [], "formation_energy_with_fermi_level_at_valence_band_top_eV": {"0": -0.11}, "formation_energy_with_fermi_level_in_mid_gap_eV": -0.11, "growth_for_these_energies": {"favours_the_defect": "most", "chemical_potentials_from_elements_at_0_K_eV": {"As": -0.26, "P": -0.4}, "in_equilibrium_with": ["the phases into which the crystal would decompose, in its place", "solid Zn₃P₂ from the Materials Project", "solid Zn₃As₂ from the Materials Project"]}}, "ground_state": {"method": "r²SCAN", "program": "our DFT code", "energy_above_hull_meV_per_atom": 71, "magnetic_order": "none"}, "notes_on_the_results": {"notes": ["Its formation energy is below zero at every Fermi level, so either the crystal takes up this defect in bulk, or a competing phase that would limit it isn't listed.", "Charges from +2 to −2 were calculated, in a supercell of 102 atoms whose images lie 12.6 Å apart. There, at one mean-value k-point, away from Γ, VASP relaxed 17 defect structures with PBEsol, and then, with r²SCAN, the best at each charge that the defect held. A relaxation stops, often at its first step in the second functional, once it is predicted to gain under 4 meV more in the first or 8 meV in the second, and that gain is counted. One that runs out of steps may have up to 50 meV left. The size correction (after Kumagai and Oba) uses a static permittivity of 18 to 20 by axis. Of three sites it is on the one that is lowest at a charge of 0, by 0.18 and 0.22 eV in PBEsol. Its other charges were started only there, and on another site its levels may differ. Of the five sites that P has, only three were calculated.", "Aligned by the mean electrostatic potential, HSE06's valence-band top lies 0.28 eV below r²SCAN's, and its conduction-band bottom 0.14 eV above r²SCAN's, whose gap is 1.69 eV with the supercell's settings. Unless it is said below, a deep level stays put while those edges move, so its depth changes by that edge's shift.", "The defect is neutral at every Fermi level, with no level in the gap.", "At a charge of 0, it has 5 Zn at 2.43 to 2.75 Å, where P had 5 Zn at 2.35 to 2.71 Å.", "These energies put the crystal 71 meV per atom above its competing phases of other formulas, so it is taken as level with them, which narrows the chemical potentials' range or fixes them.", "No growth is in equilibrium with so unstable a crystal. Its own atoms' chemical potentials are on average 0.07 eV higher than those that are used, and one element's may be many times that, which would shift the formation energies, but not the levels."], "on_the_method": {"known_error": "This sort of defect wasn't checked systematically, but donors' levels deeper than 0.1 eV were 0.4 eV from measured ones on average, and anion vacancies' 0.6 eV; formation energies were 0.5 eV off for Schottky and Frenkel pairs, nearly all in halides, and a like calculation of neutral oxygen vacancies was 0.8 eV off."}}, "run_times": {"this_property": ["Our DFT code, r²SCAN single point (34 atoms, 24 k-points): 27 s on 4 vCPUs (AMD EPYC).", "Our DFT code, HSE06 single point with band energies (34 atoms, 24 k-points, bands at 4 k-points): 5.6 min on 32 vCPUs (AMD EPYC).", "Our DFT code, r²SCAN single point with band energies (34 atoms, 40 k-points, bands at 4 k-points): 17 s on 16 vCPUs (AMD EPYC).", "Our DFT code, r²SCAN DFPT Γ-point phonons, permittivity and Born charges with their ground state (34 atoms, 36 k-points, 243-point k-mesh for the density and further k-points of its own for the field's response): 6.6 min on 16 vCPUs (AMD EPYC).", "pydefect, finite-size charge corrections, 12 runs: 2 to 3 s each on 4 vCPUs (AMD EPYC), summing to 30 s.", "Its runs, timed or not, include those on the perfect crystal, and any on an element, but not those behind its hull of competing phases."]}}